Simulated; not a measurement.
{"formula": "Ag2W2O7", "space_group": "P-1", "property": "point defect", "of": {"defect": "F on O's site", "site": ["O", "2i", 0.1654, 0.5052, 0.6983]}, "method": {"name": "HSE06 supercell at one k-point, with the atoms held where r²SCAN left them after a search in PBEsol, and corrected for its size", "program": "VASP 6.6.1, with our DFT code for the band gap and the permittivities, and pydefect 0.10.1 for the correction"}, "notes": ["Charges from +1 to −1 were calculated, in a supercell of 88 atoms whose images lie 10.1 Å apart. There, at one mean-value k-point, away from Γ, VASP relaxed eleven defect structures with PBEsol, and then, with r²SCAN, the best at each charge that the defect held. A relaxation stops, often at its first step in the second functional, once it is predicted to gain under 4 meV more in the first or 8 meV in the second, and that gain is counted. One that runs out of steps may have up to 50 meV left. The size correction (after Kumagai and Oba) uses a static permittivity of 10 to 21 by axis. Of three sites it is on the one that is lowest at a charge of +1, by 0.31 and 0.51 eV in PBEsol. Its other charges were started only there, and on another site its levels may differ. Of the seven sites that O has, only three were calculated.", "Only the nearest neighbours are listed, so longer bonds may be left out.", "In such a compound of W, HSE06's gap may be too wide as well as too narrow, and the levels' depths err with it.", "The remaining notes are on the crystal's structure and ground state.", "r²SCAN puts Cu's and Ag's filled d levels too high, so such a compound's gap is typically 0.8 to 1.5 eV too narrow, and can close."], "caution": "Some of these results are doubtful; see the notes after them.", "values": {"host_band_gap_eV": 2.86, "stable_charges": [1, 0], "further_charges_may_be_stable": true, "transition_levels": [{"charges": "+1/0", "above_valence_band_eV": 2.27, "below_conduction_band_eV": 0.59}]}, "structure": {"cell": {"a": 6.014, "b": 7.084, "c": 7.605, "alpha": 72.55, "beta": 85.53, "gamma": 76.52}, "sites": [["Ag", "2i", 0.2212, 0.2132, 0.2452], ["Ag", "2i", 0.2237, 0.835, 0.539], ["W", "2i", 0.2321, 0.2465, 0.7239], ["W", "2i", 0.2254, 0.7906, 0.046], ["O", "2i", 0.0733, 0.7865, 0.2954], ["O", "2i", 0.1075, 0.1426, 1.0018], ["O", "2i", 0.1654, 0.5052, 0.6983], ["O", "2i", 0.2771, 0.5361, 0.0686], ["O", "2i", 0.2987, 0.9016, 0.8046], ["O", "2i", 0.3424, 0.2271, 0.5051], ["O", "2i", 0.482, 0.816, 0.1536]], "relaxed_in": "r²SCAN", "starting_structure": "a measured one from the Crystallography Open Database"}, "ground_state": {"method": "r²SCAN", "program": "our DFT code", "energy_above_hull_meV_per_atom": 0, "magnetic_order": "none"}, "notes_on_the_results": {"notes": ["VASP then ran HSE06 on two of the defect's structures and on the perfect cell, with the atoms held. Those are the states that were stable in r²SCAN or might become so, and the hybrid hasn't tested any other charge. The valence-band top is the perfect cell's highest level, moved by r²SCAN's step from its k-point to the true top, and the gap of 2.9 eV is HSE06's by our DFT code. These values leave out spin–orbit coupling, which narrows the ground state's gap by 0.03 eV.", "As the Fermi level rises through the gap, the defect's charge goes from +1 to 0. (+1/0) lies 2.27 eV above the valence-band top and 0.59 eV below the conduction-band bottom. No negative state was found to be stable in the gap (but no starting structure put a second electron into the first one's distortion).", "Counting from the valence-band top, the study from r²SCAN's energies, in the same gap, has (+1/0) at 2.19 eV. That study's energy at a charge of 0 isn't plain r²SCAN's, whose self-interaction tends to spread a carrier. The trapped electron's energy is taken from its orbital, as calculated in the same structure without that carrier.", "At a charge of +1, it has 1 W at 1.91 Å, where O had 1 W at 1.74 Å. At a charge of 0, with one unpaired electron and 64% of the atoms' spin on one W, it has 1 W at 1.94 Å, where O had 1 W at 1.74 Å.", "With self-interaction taken out, the study in r²SCAN traps an electron 0.67 eV from the conduction-band bottom, at a charge of 0. Methods can differ by half an eV or more on such a carrier, even on one structure.", "At a charge of −1 the extra electrons spread widely from each of the search's usual starting structures that settled in PBEsol, whose conduction band lies too low. So three distorted starting structures were relaxed again at a k-point where that band lies 0.26 eV higher. None gave a settled structure with those electrons localised in the gap. A DX centre isn't ruled out.", "The remaining notes are on the crystal's structure and ground state.", "The crystal's relaxation moved far from the starting structure."], "on_the_method": {"known_error": "Twenty donors' levels were 0.13 eV from measured ones on average, but the eight deeper than 0.1 eV were 0.3 off and the worst 1.2."}}, "run_times": {"this_property": ["Our DFT code, r²SCAN single point (22 atoms, 36 k-points): 13 s on 4 vCPUs (Intel Xeon 6975P-C).", "Our DFT code, HSE06 single point with band energies (22 atoms, 36 k-points, bands at 1 k-point): 2.8 min on 16 vCPUs (AMD EPYC).", "Our DFT code, r²SCAN single point with band energies (22 atoms, 72 k-points, bands at 4 k-points): 19 s on 4 vCPUs (AMD EPYC 9R45).", "Our DFT code, r²SCAN DFPT Γ-point phonons, permittivity and Born charges with their ground state (22 atoms, 60 k-points, further k-points of its own for the field's response): 10 s on one H100 GPU.", "pydefect, finite-size charge corrections, 17 runs: 2 to 5 s each on 4 vCPUs (AMD EPYC), summing to 54 s.", "Its runs, timed or not, include those on the perfect crystal, and the semilocal search for the defect's structures."]}}